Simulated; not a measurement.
{"formula": "Na4NpSb3Te8", "space_group": "R-3m", "property": "relaxed structure and formation energy", "method": {"name": "r²SCAN+rVV10", "program": "dft", "known_error": "On compounds of Pa to Cm in our tests, with or without rVV10, it missed over 50 measured formation enthalpies by 0.07 to 0.08 eV per atom and 147 volumes by 2.2% on average."}, "notes": ["A learned potential took the relaxation's first steps, and DFT finished it. No distortion of lower symmetry was looked for, except any that an order of spins or orbitals brings, so the crystal may be unstable against one.", "The values with spin–orbit coupling rest on a further run, with no atom moved and the spins started along c. All the others leave it out. With Pa to Cm we haven't tested the coupling's effect on the formation energy against measurement, and it can differ much between functionals and between programs.", "The hull is built from a list of measured and predicted phases of these elements, in the same method. Most of those were relaxed by a learned potential and then loosely by DFT, which in a few left the potential's cell as it was.", "In our tests the cohesive energies of Th to Cm missed by up to 1 eV per atom.", "A label such as Na1 counts that element's sites, in the structure's order.", "The formation energy is relative to bcc Na, α-Np, rhombohedral Sb and trigonal Te.", "Our list of phases has no other structure of this formula, so none was compared.", "A partly filled 5f shell has several states in r²SCAN, and a calculation can end in one that is up to 0.1 eV per atom above the lowest, with another gap and another ranking of the magnetic orders.", "The moments on neptunium are the spins alone, without the orbital moment, which opposes the spin and is usually as large or larger. The real moments on neptunium, and their order, may be quite different, or they may vanish.", "Neptunium has no stable isotope, so this crystal is radioactive.", "Its band edges weren't searched for again with spin–orbit coupling, so its gap with that may be too wide. Its two gaps alone don't show whether spin–orbit coupling has inverted the bands.", "With moments on an open 5f shell, the gap in r²SCAN+rVV10 was typically one to two thirds of HSE06's in our tests, both without spin–orbit coupling, which may narrow them.", "With spin–orbit coupling a gap in r²SCAN+rVV10 is usually too narrow, unless the bands are inverted, so it needn't be nearer the real one than the gap without.", "r²SCAN+rVV10 can choose the wrong magnetic order, or give one to a crystal that really has none."], "values": {"formation_energy_eV_per_atom": -0.726, "energy_above_hull_meV_per_atom": 7, "cohesive_energy_eV_per_atom": 3.09, "band_gap_eV": 0.78, "density_g_per_cm3": 5.65, "volume_Å3_per_atom": 31.52, "magnetic_order": "antiferromagnetic", "kind_of_order_is_decided_in_this_method": true, "net_moment_μB_per_formula_unit": 0.0, "formation_energy_with_spin_orbit_eV_per_atom": -0.705, "band_gap_with_spin_orbit_eV": 0.55, "dimensions_of_bonding": 3, "is_polar": false, "nearest_neighbours_Å": {"Sb–Te": 3.09, "Np–Te": 3.14, "Na–Te": 3.18}, "neighbours": {"Na1": "6 Te at 3.18 Å [NaTe₆ octahedron, angles 86 to 94°]", "Na2": "6 Te at 3.23 Å [NaTe₆ octahedron, angles 86 to 94°]", "Np": "6 Te at 3.14 Å [NpTe₆ octahedron]", "Sb": "6 Te at 3.09 Å [SbTe₆ octahedron]", "Te1": "3 Sb at 3.09 Å and 3 Na at 3.23 Å", "Te2": "2 Sb at 3.09 Å, 1 Np at 3.14 Å and 3 Na (1 at 3.18 and 2 at 3.23 Å)"}, "lowest_mixture_of_other_formulas": [{"formula": "NaSbTe2", "space_group": "R-3m", "share_of_atoms": 0.75, "formation_energy_eV_per_atom": -0.532, "structure_is_from": "the Materials Project"}, {"formula": "NaNpTe2", "space_group": "R-3m", "share_of_atoms": 0.25, "formation_energy_eV_per_atom": -1.338, "structure_is_from": "Alexandria"}], "energy_above_that_mixture_meV_per_atom": 7}, "structure": {"cell": {"a": 8.828, "c": 22.417}, "sites": [["Na", "3a", 0, 0, 0], ["Na", "9e", 0.5, 0, 0], ["Np", "3b", 0, 0, 0.5], ["Sb", "9d", 0.5, 0, 0.5], ["Te", "6c", 0, 0, 0.2446], ["Te", "18h", 0.1639, 0.8361, 0.0874]], "relaxed_in": "r²SCAN+rVV10", "before_relaxation": {"source": "a calculated one from the Alexandria database", "space_group": "R-3m", "cell": {"a": 8.921, "c": 22.764}, "sites": [["Na", "3a", 0, 0, 0], ["Na", "9e", 0.5, 0, 0], ["Np", "3b", 0, 0, 0.5], ["Sb", "9d", 0.5, 0, 0.5], ["Te", "6c", 0, 0, 0.2433], ["Te", "18h", 0.1654, 0.8346, 0.0891]]}}, "notes_on_the_results": {"notes": ["Through its 6 Te, Na1 shares edges with 6 Na and 6 Sb, and corners with 6 Np. Through its 6 Te, Na2 shares edges with 6 Na, 2 Np and 4 Sb, and corners with 6 Sb. Through its 6 Te, Np shares edges with 6 Na and 6 Sb, and corners with 6 Na. Through its 6 Te, Sb shares edges with 6 Na, 2 Np and 4 Sb, and corners with 6 Na.", "Whether the band gap is direct is left open, since the calculated cell, of 32 atoms, is nearly 8 copies of a smaller one, whose bands it folds together."]}, "run_times": {"relaxation_and_ground_state": ["The learned potential PET-OMat, first guess at the structure, which DFT may not use (16 atoms): 11 s on 4 vCPUs (Intel Xeon).", "r²SCAN+rVV10 single point, 4 runs (16 atoms, spin-polarised): from 59 s (32 k-points, light settings) to 75 s (25 k-points) on 4 vCPUs (Intel Xeon), summing to 4.3 min.", "r²SCAN+rVV10 single point, 5 runs (spin-polarised): from 21 s (16 atoms, 108 k-points) to 5.0 min (32 atoms, 54 k-points) on 16 vCPUs, summing to 8.4 min.", "r²SCAN+rVV10 relaxation (16 atoms, 25 k-points, spin-polarised, 6 steps): 1.9 min on 16 vCPUs (Intel Xeon).", "r²SCAN+rVV10 single point with band energies, 3 runs (32 atoms, spin-polarised): from 4.4 min (18 k-points, bands at 12 k-points) to 13 min (54 k-points, bands at 66 k-points) on 16 vCPUs, summing to 26 min.", "r²SCAN+rVV10+SOC single point with band energies (32 atoms, 18 k-points, bands at 12 k-points): 12 min on 16 vCPUs (AMD EPYC).", "Together these used 13 vCPU-hours."]}}